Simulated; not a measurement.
{"formula": "Na2TlHgCl6", "space_group": "R3", "property": "Bader charges", "method": {"name": "r²SCAN+rVV10, with Bader's analysis of the density", "program": "our DFT code", "known_error": "In our tests on over 100 crystals, our DFT code's and VASP's mean charges of an element differed by 0.01 e in the median, and by about 0.3 e at most, in perchlorates, where our DFT code's match a calculation with all the electrons."}, "notes": ["A Bader charge is not an oxidation state: in a salt it's usually smaller, and in an alloy it also counts how the atoms share the space.", "Our own script averages the atoms' charges, and gives any maximum of the density on a bond between two like atoms of a non-metal or metalloid to those atoms.", "Electrons between the atoms, as in an electride, count as an atom's unless the density has a maximum there.", "The values leave out spin–orbit coupling.", "The remaining notes are on the crystal's structure and ground state.", "Without a U, r²SCAN+rVV10 can turn an insulating oxide or halide with moments into a metal.", "r²SCAN+rVV10 can give a metal moments that are too large, or that the real one lacks, and can choose the wrong order."], "caution": "The crystal's structure or ground state is in some doubt; see the notes after the results.", "values": {"mean_charges_e": {"Na": 0.89, "Tl": 1.04, "Hg": 0.95, "Cl": -0.63}, "mean_basin_volumes_Å3": {"Na": 9.3, "Tl": 23.2, "Hg": 20.1, "Cl": 32.5}}, "structure": {"cell": {"a": 6.914, "c": 18.818}, "sites": [["Na", "3a", 0, 0, 0], ["Na", "3a", 0, 0, 0.4971], ["Tl", "3a", 0, 0, 0.1972], ["Hg", "3a", 0, 0, 0.6956], ["Cl", "9b", 0.0283, 0.3441, 0.7638], ["Cl", "9b", 0.0359, 0.6717, 0.2679]], "relaxed_in": "r²SCAN+rVV10", "starting_structure": "a calculated one from the Alexandria database"}, "ground_state": {"method": "r²SCAN+rVV10", "program": "our DFT code", "energy_above_hull_meV_per_atom": 75, "magnetic_order": "antiferromagnetic", "kind_of_order_is_decided_in_this_method": false}, "notes_on_the_results": {"notes": ["The remaining notes are on the crystal's structure and ground state.", "The magnetic order is undecided, since the lowest states are too close to rank with confidence.", "By the formula's charges, its Tl has a partly filled s shell, so in the real crystal those ions may split into two valences, and have no moments. In our tests the lowest forms of BaBiO₃, SrBiO₃ and BiO₂ had two Bi sites and no moments."]}, "run_times": {"this_property": ["Our DFT code, r²SCAN+rVV10 single point with Bader charges (20 atoms, 216 k-points, spin-polarised): 1.7 min on 16 vCPUs (AMD EPYC)."]}}